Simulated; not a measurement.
{"formula": "BiMgPtO6", "space_group": "P4_2nm", "property": "relaxed structure and formation energy", "method": {"name": "r²SCAN", "program": "dft", "known_error": "On oxides and halides in our tests, it missed measured formation enthalpies by 0.07 eV per atom and volumes by 1% on average. Its competing phases and elements may have used any of our builds. Put on one zero, their energies agreed within 0.13 meV per atom in nine of ten, but about one magnetic run in fifty ended in another state."}, "notes": ["A learned potential took the relaxation's first steps, and DFT finished it. No distortion of lower symmetry was looked for, except any that an order of spins or orbitals brings, so the crystal may be unstable against one.", "The values with spin–orbit coupling rest on a further run, with no atom moved and the spins started along c. All the others leave it out. In our tests on four compounds of Pb, formation energies lay 0.12 eV per atom below measured enthalpies on average without the coupling, and 0.03 below with it.", "The hull is built from a list of measured and predicted phases of these elements, in the same method. Most of those were relaxed by a learned potential and then loosely by DFT, which in a few left the potential's cell as it was.", "In our tests the cohesive energies of 22 transition metals missed by 0.4 eV per atom on average, and a compound carries its elements' errors in proportion.", "Without spin–orbit coupling, which lowers free atoms of Tl, Pb, Bi and Po, the cohesive energy is too high.", "A label such as O1 counts that element's sites, in the structure's order.", "The formation energy is relative to rhombohedral Bi, hcp Mg, fcc Pt and O₂ molecules.", "Our list of phases has no other structure of this formula, so none was compared.", "Without a U, r²SCAN can turn an insulating oxide or halide with moments into a metal.", "r²SCAN can give a metal moments that are too large, or that the real one lacks, and can choose the wrong order."], "caution": "Some of these results are doubtful; see the notes after them.", "values": {"formation_energy_eV_per_atom": -1.212, "energy_above_hull_meV_per_atom": 77, "cohesive_energy_eV_per_atom": 4.18, "band_gap_eV": 0.0, "states_at_fermi_level_per_eV_per_atom": 0.2, "unenhanced_sommerfeld_coefficient_mJ_per_K2_per_mol_of_atoms": 0.46, "density_g_per_cm3": 8.22, "volume_Å3_per_atom": 11.77, "magnetic_order": "antiferromagnetic", "kind_of_order_is_decided_in_this_method": true, "net_moment_μB_per_formula_unit": 0.0, "formation_energy_with_spin_orbit_eV_per_atom": -1.176, "band_gap_with_spin_orbit_eV": 0.0, "states_at_fermi_level_with_spin_orbit_per_eV_per_atom": 0.2, "dimensions_of_bonding": 3, "is_polar": true, "nearest_neighbours_Å": {"Pt–O": 1.94, "Mg–O": 2.04, "Bi–O": 2.1}, "neighbours": {"Bi": "6 O (2 at 2.10, 2 at 2.13 and 2 at 2.15 Å) [BiO₆ octahedron, angles 74 to 103°]", "Mg": "6 O (4 at 2.04 and 2 at 2.08 Å) [MgO₆ octahedron, angles 74 to 102°]", "Pt": "6 O (2 at 1.94, 2 at 1.97 and 2 at 1.99 Å) [PtO₆ octahedron, angles 76 to 101°]", "O1": "1 Pt at 1.99 Å, 1 Mg at 2.04 Å and 1 Bi at 2.10 Å", "O2": "1 Pt at 1.97 Å, 1 Mg at 2.04 Å and 1 Bi at 2.13 Å", "O3": "1 Pt at 1.94 Å, 1 Mg at 2.08 Å and 1 Bi at 2.15 Å"}, "shortest_distances_of_other_pairs_Å": {"Bi–Pt": 3.2, "Mg–Pt": 3.2, "Bi–Mg": 3.22}, "lowest_mixture_of_other_formulas": [{"formula": "Bi3Pt3O11", "space_group": "Pn-3", "share_of_atoms": 0.63, "formation_energy_eV_per_atom": -0.992, "structure_is_from": "the Materials Project"}, {"formula": "MgO", "space_group": "Fm-3m", "share_of_atoms": 0.222, "formation_energy_eV_per_atom": -2.973, "structure_is_from": "the Materials Project"}, {"formula": "O2", "space_group": "C2/m", "share_of_atoms": 0.148, "formation_energy_eV_per_atom": -0.028, "structure_is_from": "the Materials Project"}], "energy_above_that_mixture_meV_per_atom": 77}, "structure": {"cell": {"a": 4.693, "c": 9.614}, "sites": [["Bi", "2a", 0, 0, 0], ["Mg", "2a", 0, 0, 0.3344], ["Pt", "2a", 0, 0, 0.6675], ["O", "4c", 0.1843, 0.1843, 0.5048], ["O", "4c", 0.1931, 0.1931, 0.8225], ["O", "4c", 0.2071, 0.2071, 0.1719]], "relaxed_in": "r²SCAN", "before_relaxation": {"source": "a calculated one from the Alexandria database", "space_group": "P4_2nm", "cell": {"a": 4.777, "c": 9.738}, "sites": [["Bi", "2a", 0, 0, 0], ["Mg", "2a", 0, 0, 0.3324], ["Pt", "2a", 0, 0, 0.6661], ["O", "4c", 0.1816, 0.1816, 0.5034], ["O", "4c", 0.1931, 0.1931, 0.8196], ["O", "4c", 0.2062, 0.2062, 0.1721]]}}, "notes_on_the_results": {"notes": ["The states at the Fermi level are averaged over about 0.1 eV. Its bands overlap so little that this average may be what gives it most of them, so they and the Sommerfeld coefficient are only rough.", "Through its 6 O, Bi shares edges with 1 Mg and 1 Pt, and corners with 4 Mg and 4 Pt. Through its 6 O, Mg shares edges with 1 Bi and 1 Pt, and corners with 4 Bi and 4 Pt. Through its 6 O, Pt shares edges with 1 Bi and 1 Mg, and corners with 4 Bi and 4 Mg.", "Any gap is under 0.05 eV, as the valence and conduction bands touch or nearly do.", "With spin–orbit coupling it has no gap, as the valence and conduction bands overlap by at least 0.02 eV. Without it there is none, as they touch."]}, "run_times": {"relaxation_and_ground_state": ["The learned potential PET-MAD, first guess at the structure, which DFT may not use (18 atoms): 12 s on 4 vCPUs (AMD EPYC).", "r²SCAN single point, 4 runs (18 atoms): from 15 s (128 k-points, light settings) to 28 s (150 k-points, spin-polarised, light settings) on 4 vCPUs (AMD EPYC), summing to 87 s.", "r²SCAN single point, 9 runs (spin-polarised): from 12 s (18 atoms, 128 k-points, light settings) to 33 s (36 atoms, 256 k-points) on 16 vCPUs (AMD EPYC), summing to 2.9 min.", "r²SCAN relaxation, 5 runs (spin-polarised): from 18 s (18 atoms, 192 k-points, 5 steps) to 69 s (36 atoms, 256 k-points, 2 steps) on 16 vCPUs (AMD EPYC), summing to 3.6 min.", "r²SCAN single point with band energies, 2 runs (36 atoms, 256 k-points, spin-polarised): 48 s (bands at 7 k-points) and 55 s (bands at 60 k-points) on 16 vCPUs (AMD EPYC).", "r²SCAN single point with density of states (36 atoms, 75 k-points, 600-point k-mesh for the density of states, spin-polarised): 65 s on 16 vCPUs (AMD EPYC).", "r²SCAN+SOC single point with density of states (36 atoms, 75 k-points, 600-point k-mesh for the density of states): 1.9 min on 16 vCPUs (AMD EPYC).", "r²SCAN+SOC single point with band energies (36 atoms, 75 k-points, bands at 9 k-points): 52 s on 16 vCPUs (AMD EPYC).", "Together these used 3.3 vCPU-hours."]}}